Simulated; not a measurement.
{"formula": "TiVCo", "space_group": "Cmcm", "property": "optical response and colour of a metal", "method": {"name": "r²SCAN", "program": "dft", "known_error": "In our tests on 21 metals, its reflectance near 633 nm missed the measured one by 4 percentage points in the median, but by 19 to 28 in copper, TiN and AuAl₂, and in an earlier test by 38 in VN."}, "notes": ["The spectrum is that of independent particles, without local fields or spin–orbit coupling. The free electrons' damping isn't calculated, but taken as 0.1 eV. The transitions between bands are smeared by 0.1 eV, and their lifetimes, which would smooth peaks and dips, are left out.", "A reflectance is a flat surface's at normal incidence, and the colour is that of its mirror reflection in daylight. They and ε are means over polarisations. The film is free-standing and has that mean ε, and the sunlight is AM1.5G. The sphere is far smaller than the wavelength, and a value for a range is a mean over photon energy. The dip is the lowest clear local minimum from 390 to 750 nm, and its place is only rough.", "These are the figures of the magnetic order that is given, and can change much with that order. The plasma energy and colour can be far off if the moments are false.", "The lowest plasmon is taken as the first energy at which ε₁ rises through zero with an ε₂ under 2, or under 5 if that zero is sharp. The strongest peak of energy loss can lie far higher. Over 8 eV ε₁ often grazes zero, so the plasmon can be many eV wide, and another zero could have counted. Its energy hasn't been tested against measurement.", "The remaining notes are on the crystal's structure and ground state.", "r²SCAN puts the magnetic metals Cr, Fe and Co too low in energy beside many of their compounds, so one that has been made can seem unstable, most of all where that element is among its competing phases.", "r²SCAN can give a metal moments that are too large, or that the real one lacks, and can choose the wrong order."], "structure": {"cell": {"a": 2.954, "b": 13.075, "c": 4.135}, "sites": [["Ti", "4c", 0, 0.0817, 0.25], ["V", "4c", 0, 0.757, 0.25], ["Co", "4c", 0, 0.4127, 0.25]], "relaxed_in": "r²SCAN", "starting_structure": "a calculated one from the Alexandria database"}, "values": {"unscreened_plasma_energy_of_free_electrons_eV": 3.87, "least_unscreened_plasma_energy_over_polarisations_eV": 2.8, "polarisation_of_plasmon_and_onset": "along c", "lowest_plasmon_eV": 16.76, "interband_onset_eV": null, "reflectance_percent": {"450 nm": 55, "550 nm": 55, "633 nm": 57, "650 nm": 57}, "permittivity_at_633_nm": {"ε1": 4.7, "ε2": 29}, "dip_in_reflectance": {"wavelength_nm": 520, "reflectance_percent": 54}, "interband_ε2": {"0.5 eV": 52, "0.75 eV": 43, "1 eV": 37, "1.25 eV": 37, "1.5 eV": 33, "2 eV": 28, "3 eV": 25, "5 eV": 9.4}, "colour_CIELAB": {"L*": 79, "a*": 2, "b*": 0, "C*": 2}, "sunlight_absorbed_by_an_opaque_piece_percent": 41, "daylight_through_a_10_nm_film_percent": 17, "width_of_hyperbolic_range_eV": 0.0, "absorption_of_a_small_sphere_in_water_um2_per_um3": {"400 to 700 nm": 9.6, "700 to 1350 nm": 3.9}, "mean_interband_ε2_from_800_to_2500_nm": 40}, "ground_state": {"method": "r²SCAN", "program": "dft", "energy_above_hull_meV_per_atom": 43, "magnetic_order": "ferromagnetic"}, "notes_on_the_results": {"notes": ["The free electrons' plasma energy is 3.87 eV (4.1 along a, 2.8 along b and 4.5 along c). The plasmon is given for light polarised along c, where the crystal conducts best. That polarisation's ε₁ first rises through zero at 0.77 eV, but with an ε₂ of 37 that is too damped to count as a plasmon. The lowest zero that is sharp, or has little loss, is the plasmon at 16.76 eV.", "For light polarised along c, the ε₂ of the transitions between bands is already over 1 at 0.3 eV, the lowest energy that is looked at, so no onset is given. A clear window, in which it stays under 1 just above the plasmon, is looked for only where the plasmon lies under 5 eV.", "The absorption of a small sphere of it in water has no strong, clear peak between 0.5 and 5 eV, but rises to 48 μm² per μm³ by 5 eV. The sphere's plasmon needs ε₁ near −3.5 and a small ε₂.", "From 0.49 eV to 0.84 eV, ε₁ is negative for one polarisation and positive for another, and that is the widest of several such stretches. But to count as hyperbolic it has to be larger in size than ε₂ in both, and no such range is 0.05 eV wide. Within that stretch it comes nearest at 0.67 eV, where ε is −11 + 52i along a, 15 + 58i along b and −11 + 42i along c."]}, "run_times": {"this_property": ["r²SCAN single point with independent-particle optics (6 atoms, 1,120 k-points, 560-point k-mesh for the optics, 101 bands, k·p interpolation between the k-points, spin-polarised): 2.3 min on 4 vCPUs (AMD EPYC)."]}}